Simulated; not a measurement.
{"formula": "Ge8Se7S", "space_group": "P-1", "property": "point defect", "of": {"defect": "S on Se's site", "site": ["Se", "2i", 0.3936, 0.4076, 0.6505]}, "method": {"name": "r²SCAN+rVV10 supercell at one k-point, searched from several starting structures in PBEsol, corrected for its size, and set against HSE06's band edges, with the energies of the states that are stable or nearly so from a larger supercell of 192 atoms", "program": "VASP 6.6.1, with our DFT code for the band edges and the permittivity, and pydefect 0.10.1 for the correction", "known_error": "This sort of defect wasn't checked systematically, but donors' levels deeper than 0.1 eV were 0.4 eV from measured ones on average, and anion vacancies' 0.6 eV; formation energies were 0.5 eV off for Schottky and Frenkel pairs, nearly all in halides, and a like calculation of neutral oxygen vacancies was 0.8 eV off; those tests had no larger supercell."}, "notes": ["An electron that might trap itself beside it wasn't sought. Only the nearest neighbours are listed, so longer bonds may be left out. An element's sites are numbered in the order in which the structure lists them."], "caution": "Some of these results are doubtful; see the notes after them.", "structure": {"cell": {"a": 8.805, "b": 8.805, "c": 11.539, "alpha": 73.81, "beta": 73.65, "gamma": 62.17}, "sites": [["Ge", "2i", 0.088, 0.2162, 0.1227], ["Ge", "2i", 0.0898, 0.4721, 0.6256], ["Ge", "2i", 0.1533, 0.0244, 0.8768], ["Ge", "2i", 0.1587, 0.7781, 0.3762], ["Ge", "2i", 0.3332, 0.7267, 0.6297], ["Ge", "2i", 0.3495, 0.4641, 0.1214], ["Ge", "2i", 0.4004, 0.2845, 0.8785], ["Ge", "2i", 0.409, 0.0274, 0.3754], ["Se", "2i", 0.0305, 0.5211, 0.1459], ["Se", "2i", 0.1023, 0.0964, 0.3512], ["Se", "2i", 0.1471, 0.1537, 0.6481], ["Se", "2i", 0.2808, 0.7701, 0.1469], ["Se", "2i", 0.358, 0.3437, 0.3496], ["Se", "2i", 0.3936, 0.4076, 0.6505], ["Se", "2i", 0.4698, 0.9778, 0.8529], ["S", "2i", 0.2156, 0.7361, 0.8467]], "relaxed_in": "r²SCAN+rVV10", "starting_structure": "an ordered model of a disordered alloy, made by putting other elements into a structure from the Materials Project or the Crystallography Open Database and relaxing it with the learned potential PET-OMat"}, "values": {"host_band_gap_eV": 1.41, "stable_charges": [0], "transition_levels": [], "formation_energy_with_fermi_level_at_valence_band_top_eV": {"0": 0.02}, "formation_energy_with_fermi_level_in_mid_gap_eV": 0.02, "growth_for_these_energies": {"favours_the_defect": "most", "chemical_potentials_from_elements_at_0_K_eV": {"S": -0.6, "Se": -0.48}, "in_equilibrium_with": ["the phases into which the crystal would decompose, in its place", "elemental Ge", "solid GeS₂ from the Materials Project", "solid GeSe from Alexandria"]}}, "ground_state": {"method": "r²SCAN+rVV10", "program": "our DFT code", "energy_above_hull_meV_per_atom": 30, "magnetic_order": "none"}, "notes_on_the_results": {"notes": ["Charges from +2 to −2 were calculated, in a supercell of 96 atoms whose images lie 12.4 Å apart. There, at one mean-value k-point, away from Γ, VASP relaxed 86 defect structures with PBEsol, and then, with r²SCAN+rVV10, the best at each charge that the defect held. A relaxation stops, often at its first step in the second functional, once it is predicted to gain under 4 meV more in the first or 8 meV in the second, and that gain is counted. One that runs out of steps may have up to 50 meV left. The size correction (after Kumagai and Oba) uses a static permittivity of 17 to 22 by axis. Each of three sites of Se had its own search through the charges. The numbers here are for the site Se6, on which the defect costs least in r²SCAN+rVV10, to within 0.1 eV, in mid-gap. Of the seven sites that Se has, only three were calculated.", "Aligned by the mean electrostatic potential, HSE06's valence-band top lies 0.14 eV below r²SCAN+rVV10's, and its conduction-band bottom 0.20 eV above r²SCAN+rVV10's, whose gap is 1.07 eV with the supercell's settings. Unless it is said below, a deep level stays put while those edges move, so its depth changes by that edge's shift.", "With r²SCAN+rVV10, VASP also relaxed the states that are stable or nearly so in a larger supercell, of 192 atoms whose images lie 16.4 Å apart, and corrected them likewise. That changed their energies by 0.00 eV at 0. The results include those changes, while the structures and any other state's energy are the first cell's. Counting from the valence-band top, the first cell alone gave no level in the gap.", "The defect is neutral at every Fermi level, with no level in the gap.", "At a charge of 0, it has 3 Ge at 2.43 Å, where Se had 3 Ge at 2.55 Å.", "These energies put the crystal 30 meV per atom above its competing phases of other formulas, which is within the functional's error, so it is taken as level with them, which narrows the chemical potentials' range or fixes them.", "The levels on the other sites are only for information, and are from r²SCAN+rVV10's energies in the first supercell, counted from HSE06's valence-band top. On Se2 it costs as much in mid-gap, and has no level in the gap. On Se1 it costs 0.01 eV more in mid-gap, and has no level in the gap.", "With the Fermi level at the valence-band top, the formation energy is 1.50 eV at a charge of +2. By these runs that charge is never stable, and in a larger cell the defect may not keep it.", "The remaining notes are on the crystal's structure and ground state.", "At its size, the gap in r²SCAN+rVV10 is typically 20 to 40% too narrow, by our tests, and can be under half the real one."]}, "run_times": {"this_property": ["Our DFT code, r²SCAN single point, 2 runs (32 atoms): 56 s (18 k-points) and 95 s (60 k-points) on 4 vCPUs (Intel Xeon).", "Our DFT code, r²SCAN single point with band energies (32 atoms, 18 k-points, bands at 68 k-points): 4 s on one H100 GPU.", "Our DFT code, r²SCAN single point with band energies, 2 runs (32 atoms): 54 s (32 k-points, bands at 4 k-points) and 77 s (18 k-points, bands at 52 k-points) on 4 vCPUs (Intel Xeon 6975P-C).", "Our DFT code, HSE06 single point with band energies (32 atoms, 12 k-points, bands at 9 k-points): 14 min on 32 vCPUs (Intel Xeon).", "Our DFT code, r²SCAN DFPT Γ-point phonons, permittivity and Born charges with their ground state (32 atoms, 48 k-points, 100-point k-mesh for the density and further k-points of its own for the field's response): 9.6 min on 32 vCPUs (AMD EPYC).", "pydefect, finite-size charge corrections, 78 runs: 2 to 4 s each on 4 vCPUs, summing to 3.8 min.", "Its runs, timed or not, include those on the perfect crystal, and any on an element, but not those behind its hull of competing phases."]}}